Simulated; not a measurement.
{"formula": "FeSiP3O11", "space_group": "R-3c", "property": "refractive index and optical absorption", "method": {"name": "r²SCAN+U by independent particles, moved to HSE06's gap, without excitons, local fields, phonons or spin–orbit coupling", "program": "dft", "known_error": "We have no test on magnets, and in our tests on 54 other crystals with direct gaps over 1.2 eV, it missed the refractive index measured below the gap by 3% on average."}, "notes": ["In a magnet one shift for all transitions is crude, and those within an ion's own shell, which colour many such crystals, are missing.", "The onsets share the error of HSE06's gap. In our tests on 44 magnetic insulators of 3d metals, HSE06 missed the measured gap, mostly an edge of absorption, by 0.7 eV on average, and was usually too wide.", "The remaining notes are on the crystal's structure and ground state.", "In our tests on oxides, the gap in r²SCAN with a U missed measured ones by 0.5 eV on average, and was about as often too wide as too narrow.", "r²SCAN+U can choose the wrong magnetic order, or give one to a crystal that really has none."], "structure": {"cell": {"a": 8.326, "c": 39.23}, "sites": [["Fe", "12c", 0, 0, 0.158], ["Si", "12c", 0, 0, 0.0402], ["P", "36f", 0.0005, 0.2945, 0.2133], ["O", "6b", 0, 0, 0], ["O", "18e", 0.2101, 0, 0.25], ["O", "36f", 0.0434, 0.2016, 0.5534], ["O", "36f", 0.0771, 0.2199, 0.8719], ["O", "36f", 0.0898, 0.2256, 0.1887]], "relaxed_in": "r²SCAN+U (U = 2.5 eV on Fe)", "starting_structure": "a measured one from the Crystallography Open Database"}, "values": {"refractive_index_at_long_wavelengths": 1.64, "electronic_permittivity": 2.69, "refractive_index_at_589_nm": 1.66, "birefringence_at_long_wavelengths": 0.003, "birefringence_at_589_nm": 0.004, "abbe_number": 39, "onset_of_direct_absorption_at_1_per_μm_eV": 4.45, "onset_above_band_gap_eV": 0.01, "onset_of_direct_absorption_at_10_per_μm_eV": 4.49, "direct_absorption_at_589_nm_per_μm": 0, "efficiency_of_an_ideal_solar_cell_0.5_μm_thick_by_direct_absorption_percent": 0.0}, "ground_state": {"method": "r²SCAN+U", "program": "dft", "energy_above_hull_meV_per_atom": 0, "magnetic_order": "antiferromagnetic"}, "notes_on_the_results": {"notes": ["Every transition is moved up by 1.19 eV, which makes the least direct gap 4.45 eV, as in HSE06. That is also its band gap, to within 0.02 eV.", "The transition across r²SCAN+U's least direct gap, at Γ, is weak: its Kane energy 2|p|²/m is 0.10 eV, as a mean over polarisations (0.10 across c and 0.11 along c). Several states lie at each end, and the Kane energy is summed over those at one end. No transition at that point up to 3.0 eV higher has a mean Kane energy of 1 eV. But absorption is strong just above that gap, so the transition across the least direct gap doesn't describe the edge.", "Up to 11 eV, the mean ε₂, smoothed, has peaks of 1.2 at 4.9 eV, 0.97 at 5.8 eV and 0.54 at 7.8 eV."]}, "run_times": {"this_property": ["HSE06 single point with band energies (64 atoms, 16 k-points, bands at 2 k-points, spin-polarised): 2.4 min on 32 vCPUs (AMD EPYC).", "r²SCAN+U single point with independent-particle optics, 2 runs (64 atoms, 49 k-points, spin-polarised): 1.7 min (1 k-point for the optics, 115 empty bands) and 31 min (195 empty bands) on 16 vCPUs (AMD EPYC).", "Together these used 10 vCPU-hours."]}}